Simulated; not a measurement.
{"formula": "Cd5Se4S", "space_group": "P3m1", "property": "band gap", "method": {"name": "HSE06, without phonons or spin–orbit coupling, but for the values that name the coupling", "program": "dft", "known_error": "In our tests on 150 semiconductors to which it gave 1 to 4 eV, HSE06 missed the measured gap by 0.3 eV on average, and was up to about 1 eV too narrow in ionic ones."}, "notes": ["The change that spin–orbit coupling makes to the gap is from HSE06 made self-consistent with it.", "In our tests on 16 gaps under 4 eV, HSE06 with the coupling was 0.2 eV narrower than measured on average, and it can be 1 eV narrower in an ionic crystal."], "structure": {"cell": {"a": 4.281, "c": 34.916}, "sites": [["Cd", "1a", 0, 0, 0], ["Cd", "1a", 0, 0, 0.1952], ["Cd", "1a", 0, 0, 0.3902], ["Cd", "1a", 0, 0, 0.5934], ["Cd", "1a", 0, 0, 0.7966], ["Cd", "1b", "1/3", "2/3", 0.0934], ["Cd", "1b", "1/3", "2/3", 0.2885], ["Cd", "1b", "1/3", "2/3", 0.4918], ["Cd", "1b", "1/3", "2/3", 0.695], ["Cd", "1b", "1/3", "2/3", 0.8983], ["Se", "1a", 0, 0, 0.1193], ["Se", "1a", 0, 0, 0.3145], ["Se", "1a", 0, 0, 0.5177], ["Se", "1a", 0, 0, 0.7209], ["Se", "1a", 0, 0, 0.9241], ["Se", "1b", "1/3", "2/3", 0.4161], ["Se", "1b", "1/3", "2/3", 0.6193], ["Se", "1b", "1/3", "2/3", 0.8225], ["S", "1b", "1/3", "2/3", 0.0207], ["S", "1b", "1/3", "2/3", 0.2159]], "relaxed_in": "r²SCAN+rVV10", "starting_structure": "a calculated one from the Alexandria database"}, "values": {"band_gap_eV": 1.57, "gap_type": "direct", "valence_top_at": "Γ", "conduction_bottom_at": "Γ", "least_direct_gap_eV": 1.57, "band_gap_with_spin_orbit_eV": 1.44, "least_direct_gap_with_spin_orbit_eV": 1.44}, "ground_state": {"method": "r²SCAN+rVV10", "program": "dft", "energy_above_hull_meV_per_atom": 5, "band_gap_eV": 1.07, "magnetic_order": "none"}, "run_times": {"this_property": ["HSE06 single point with band energies (20 atoms, 49 k-points, bands at 1 k-point): 77 s on 32 vCPUs (AMD EPYC).", "HSE06 single point with band energies (20 atoms, 16 k-points, bands at 1 k-point): 64 s on 16 vCPUs (AMD EPYC).", "r²SCAN+SOC single point with band energies (20 atoms, 25 k-points, with a search for the band edges over many further k-points): 39 s on 16 vCPUs (AMD EPYC).", "HSE06+SOC single point (20 atoms, 16 k-points): 3.0 min on 32 vCPUs (AMD EPYC).", "r²SCAN single point (20 atoms, 27 k-points): 28 s on 4 vCPUs (AMD EPYC).", "r²SCAN single point (20 atoms, 144 k-points): 23 s on 16 vCPUs (AMD EPYC).", "r²SCAN single point with band energies (20 atoms, 27 k-points, bands at 26 k-points): 19 s on 16 vCPUs (AMD EPYC).", "r²SCAN single point with band energies (20 atoms, 27 k-points, bands at 6 k-points): 28 s on 4 vCPUs (AMD EPYC).", "Together these used 3.0 vCPU-hours."]}}